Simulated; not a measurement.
{"formula": "Mn5Si", "space_group": "Amm2", "property": "relaxed structure and formation energy", "method": {"name": "r²SCAN", "program": "dft", "known_error": "On magnetic metals in our tests, it missed measured formation enthalpies by 0.08 eV per atom and volumes by 2% on average. Its competing phases and elements may have used any of our builds. Put on one zero, their energies agreed within 0.13 meV per atom in nine of ten, but about one magnetic run in fifty ended in another state."}, "notes": ["A learned potential took the relaxation's first steps, and DFT finished it. No distortion of lower symmetry was looked for, except any that an order of spins or orbitals brings, so the crystal may be unstable against one.", "The hull is built from a list of measured and predicted phases of these elements, in the same method. Most of those were relaxed by a learned potential and then loosely by DFT, which in a few left the potential's cell as it was.", "In our tests the cohesive energies of 22 transition metals missed by 0.4 eV per atom on average, and a compound carries its elements' errors in proportion.", "The states at the Fermi level are averaged over about 0.1 eV.", "A label such as Mn1 counts that element's sites, in the structure's order.", "The formation energy is relative to antiferromagnetic δ-Mn (lower in r²SCAN than its usual form) and diamond Si.", "r²SCAN can give a metal moments that are too large, or that the real one lacks, and can choose the wrong order.", "r²SCAN's large moments on Mn made several metals' volumes over 5% too large in our tests."], "caution": "Some of these results are doubtful; see the notes after them.", "structure": {"cell": {"a": 3.826, "b": 3.836, "c": 10.795}, "sites": [["Mn", "2a", 0, 0, 0], ["Mn", "2a", 0, 0, 0.3249], ["Mn", "2a", 0, 0, 0.6593], ["Mn", "2b", 0.5, 0, 0.499], ["Mn", "2b", 0.5, 0, 0.8277], ["Si", "2b", 0.5, 0, 0.1721]], "relaxed_in": "r²SCAN", "before_relaxation": {"source": "a calculated one from the Alexandria database", "space_group": "P-62m", "cell": {"a": 4.287, "c": 4.101}, "sites": [["Mn", "2c", "1/3", "2/3", 0], ["Mn", "3g", 0.3216, 0, 0.5], ["Si", "1a", 0, 0, 0]]}}, "values": {"formation_energy_eV_per_atom": -0.145, "energy_above_hull_meV_per_atom": 44, "cohesive_energy_eV_per_atom": 3.61, "band_gap_eV": 0.0, "states_at_fermi_level_per_eV_per_atom": 0.51, "unenhanced_sommerfeld_coefficient_mJ_per_K2_per_mol_of_atoms": 1.21, "density_g_per_cm3": 6.35, "volume_Å3_per_atom": 13.2, "magnetic_order": "ferrimagnetic", "kind_of_order_is_decided_in_this_method": true, "net_moment_μB_per_formula_unit": 2.09, "dimensions_of_bonding": 3, "is_polar": true, "nearest_neighbours_Å": {"Mn–Si": 2.53, "Mn–Mn": 2.58}, "neighbours": {"Mn1": "10 Mn at 2.58 to 2.71 Å and 2 Si at 2.67 Å [cuboctahedron]", "Mn2": "2 Si at 2.53 Å and 10 Mn at 2.62 to 2.71 Å [cuboctahedron]", "Mn3": "8 Mn (4 at 2.58, 2 at 2.62 and 2 at 2.64 Å) and 4 Si at 2.71 Å [cuboctahedron]", "Mn4": "10 Mn at 2.58 to 2.71 Å and 2 Si at 2.68 Å [cuboctahedron]", "Mn5": "2 Si at 2.55 Å and 10 Mn at 2.64 to 2.71 Å [cuboctahedron]", "Si": "12 Mn at 2.53 to 2.71 Å [cuboctahedron]"}, "shortest_distances_of_other_pairs_Å": {"Si–Si": 3.83}, "lowest_mixture_of_other_formulas": [{"formula": "Mn3Si", "space_group": "I4/mmm", "share_of_atoms": 0.667, "formation_energy_eV_per_atom": -0.283, "structure_is_from": "our own calculations"}, {"formula": "Mn", "share_of_atoms": 0.333}], "energy_above_that_mixture_meV_per_atom": 44}, "notes_on_the_results": {"notes": ["The crystal's relaxation moved far from the starting structure.", "The crystal's relaxation began in space group P-62m with 6 atoms in the primitive cell, and didn't keep that symmetry.", "No other structure of this formula was found to lie lower.", "Against the structure on which the magnetic orders were first compared, the lowest one's relaxation strains the crystal by up to 29.9% and shifts atoms by up to 0.46 Å."]}, "run_times": {"relaxation_and_ground_state": ["The learned potential PET-OMat, first guess at the structure, which DFT may not use (6 atoms): 6 s on 4 vCPUs (AMD EPYC).", "r²SCAN single point, 19 runs (spin-polarised): from 8 s (6 atoms, 9×9×9 k-mesh, light settings) to 28 s (6 atoms, 1,050 k-points) on 4 vCPUs (AMD EPYC), summing to 4.6 min.", "r²SCAN single point, 9 runs (spin-polarised, light settings): from 7 s (12 atoms, 405 k-points) to 14 s (12 atoms, 320 k-points) on 16 vCPUs (AMD EPYC), summing to 96 s.", "r²SCAN relaxation (6 atoms, 9×9×9 k-mesh, spin-polarised, 9 steps): 46 s on 4 vCPUs (AMD EPYC).", "r²SCAN relaxation, 15 runs (spin-polarised): from 12 s (12 atoms, 288 k-points, 4 steps) to 58 s (6 atoms, 972 k-points, 9 steps) on 16 vCPUs (AMD EPYC), summing to 7.6 min.", "r²SCAN single point with band energies (6 atoms, 1,078 k-points, bands at 694 k-points, spin-polarised): 32 s on 16 vCPUs (AMD EPYC).", "Together these used 3.0 vCPU-hours."]}}